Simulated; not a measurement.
{"formula": "MgAg2Ga", "space_group": "P4/mmm", "property": "electric field gradients and quadrupole couplings", "method": {"name": "r²SCAN", "program": "dft", "known_error": "In our tests on 74 crystals, 83 quadrupole couplings of various elements lay typically 10% from the measured ones, and within 25% four times in five, though small ones can be far off."}, "notes": ["The gradients are for atoms at rest. Vzz is the tensor's principal value of largest size. A coupling is the size of eQVzz/h, for the isotope's tabulated quadrupole moment Q (Stone, IAEA, INDC(NDS)-0833, 2021)."], "caution": "Some of these results are doubtful; see the notes after them.", "structure": {"cell": {"a": 4.228, "c": 3.862}, "sites": [["Mg", "1a", 0, 0, 0], ["Ag", "2e", 0, 0.5, 0.5], ["Ga", "1c", 0.5, 0.5, 0]], "relaxed_in": "r²SCAN", "starting_structure": "a calculated one from the Open Quantum Materials Database"}, "values": {"sites": {"Mg": {"Vzz_1e21_V_per_m2": -0.35, "asymmetry": 0.0, "isotope": "25Mg", "quadrupole_coupling_size_MHz": 1.7, "highest_NQR_line_MHz": 0.509}, "Ag": {"Vzz_1e21_V_per_m2": 2.46, "asymmetry": 0.62}, "Ga": {"Vzz_1e21_V_per_m2": 2.87, "asymmetry": 0.0, "Vzz_axis": "along c", "isotope": "69Ga", "quadrupole_coupling_size_MHz": 11.9, "highest_NQR_line_MHz": 5.93}}}, "ground_state": {"method": "r²SCAN", "program": "dft", "energy_above_hull_meV_per_atom": 26, "magnetic_order": "none"}, "notes_on_the_results": {"notes": ["By Löwdin's projections, Ga's p orbital along the axis of Vzz holds 0.87 electrons, and the two across it 1.05 each on average. These counts move charge from anions to cations, so they compare only between sites with like neighbours, and to about 0.03 electron. In our tests an imbalance of under 0.2 electron followed the gradient poorly.", "At Mg and Ag, a coarser mesh of k-points may change the gradient by up to a quarter, or by 0.04 × 10²¹ V/m² where it is small.", "The remaining notes are on the crystal's structure and ground state.", "Another structure of this formula, one from the Materials Project in space group Fm-3m, lies 18 meV per atom below the crystal."]}, "run_times": {"this_property": ["r²SCAN single point with electric field gradients (4 atoms, 14,440 k-points): 17 s on 16 vCPUs (AMD EPYC).", "r²SCAN single point with electric field gradients (4 atoms, 5,488 k-points): 30 s on 4 vCPUs (Intel Xeon).", "r²SCAN single point (4 atoms, 2,904 k-points): 25 s on 4 vCPUs (Intel Xeon).", "Together these used 8.2 vCPU-minutes."]}}